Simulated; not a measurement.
{"formula": "PbIn2S4", "space_group": "Pnma", "property": "spin–orbit splittings at the band edges", "method": {"name": "r²SCAN with spin–orbit coupling", "program": "dft", "known_error": "In our tests on 11 semiconductors with no atom heavier than tellurium, r²SCAN's split-off energies were typically 5% under the measured ones (in Carrier and Wei, arXiv:cond-mat/0403409), while its gaps are usually too narrow, and its spin splittings have had only one test against measurement (Sakano et al., arXiv:1205.3005)."}, "notes": ["The bands, and so the gap, were made self-consistent with spin–orbit coupling, with no atom moved.", "The crystal has an inversion, which with time reversal keeps every level twofold, so no band's spins are split.", "Coordinates of k are in the reciprocal axes of the conventional cell.", "The remaining notes are on the crystal's structure and ground state.", "With spin–orbit coupling a gap in r²SCAN is usually too narrow, so it needn't be nearer the real one than the gap without."], "caution": "The crystal's structure or ground state is in some doubt; see the notes after the results.", "structure": {"cell": {"a": 11.902, "b": 3.867, "c": 13.746}, "sites": [["Pb", "4c", 0.2541, 0.25, 0.1621], ["In", "4c", 0.0689, 0.25, 0.3872], ["In", "4c", 0.0802, 0.25, 0.9018], ["S", "4c", 0.0882, 0.25, 0.5724], ["S", "4c", 0.2946, 0.25, 0.8363], ["S", "4c", 0.3768, 0.25, 0.528], ["S", "4c", 0.4629, 0.25, 0.2807]], "relaxed_in": "r²SCAN", "starting_structure": "a measured one from the Crystallography Open Database"}, "values": {"r²SCAN_gap_without_the_coupling_eV": 1.73, "r²SCAN_gap_with_the_coupling_eV": 1.61, "valence_top_at": "Γ", "conduction_bottom_at": "near k = (0.17, 0.48, 0)", "valence_spin_splitting_meV": 0, "valence_spin_splitting_coefficient_α_eV_Å": 0, "conduction_spin_splitting_meV": 0, "conduction_spin_splitting_coefficient_α_eV_Å": 0}, "ground_state": {"method": "r²SCAN", "program": "dft", "energy_above_hull_meV_per_atom": 0, "magnetic_order": "none"}, "notes_on_the_results": {"notes": ["Without the coupling, neither edge is a threefold level that lies clear of the other bands, so no split-off energy is given.", "The remaining notes are on the crystal's structure and ground state.", "The crystal's relaxation moved far from the starting structure.", "Learned potentials relaxed some other structures of this formula and put them higher, and DFT didn't calculate them, so one may still be lower.", "Spin–orbit coupling narrows the gap in r²SCAN little, if at all. In our tests on such compounds of Pb, Bi or Po, that gap was typically 20 to 30% narrower than HSE06's, which may itself be too wide."]}, "run_times": {"this_property": ["r²SCAN+SOC single point with band energies (28 atoms, 20 k-points, with a search for the band edges over many further k-points): 31 s on 16 vCPUs (AMD EPYC)."]}}